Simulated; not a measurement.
{"formula": "BeSiAsP", "space_group": "Cc", "property": "point defect", "of": {"defect": "P on As's site"}, "method": {"name": "HSE06 supercell at one k-point, with the atoms held where r²SCAN left them after a search in PBEsol, and corrected for its size", "program": "VASP 6.6.1, with our DFT code for the band gap and the permittivities, and pydefect 0.10.1 for the correction", "known_error": "This sort of defect wasn't checked systematically, but donors' levels deeper than 0.1 eV were 0.3 eV from measured ones on average, and anion vacancies' 0.5 eV."}, "notes": ["Charges from +2 to −2 were calculated, in a supercell of 48 atoms whose images lie 9.8 Å apart. There, at one mean-value k-point, away from Γ, VASP relaxed 13 defect structures with PBEsol, and then, with r²SCAN, the best at each charge that the defect held. A relaxation stops, often at its first step in the second functional, once it is predicted to gain under 4 meV more in the first or 8 meV in the second, and that gain is counted. One that runs out of steps may have up to 50 meV left. The size correction (after Kumagai and Oba) uses a static permittivity of 10.1 to 10.5 by axis.", "VASP then ran HSE06 on one of the defect's structures and on the perfect cell, with the atoms held. Those are the states that were stable in r²SCAN or might become so, and the hybrid hasn't tested any other charge. The valence-band top is the perfect cell's highest level, moved by r²SCAN's step from its k-point to the true top, and the gap of 1.7 eV is HSE06's by our DFT code.", "An electron that might trap itself beside it wasn't sought. Only the nearest neighbours are listed, so longer bonds may be left out.", "The remaining notes are on the crystal's structure and ground state.", "The gap in r²SCAN is typically 20 to 30% too narrow, by our tests."], "structure": {"cell": {"a": 7.39, "b": 7.39, "c": 6.372, "beta": 125.22}, "sites": [["Be", "4a", 0, 0.133, 0], ["Si", "4a", 0.0134, 0.3807, 0.4999], ["As", "4a", 0.1241, 0.1164, 0.7501], ["P", "4a", 0.1392, 0.3685, 0.2499]], "relaxed_in": "r²SCAN", "starting_structure": "a calculated one from the Open Quantum Materials Database"}, "values": {"host_band_gap_eV": 1.71, "stable_charges": [0], "transition_levels": []}, "ground_state": {"method": "r²SCAN", "program": "our DFT code", "energy_above_hull_meV_per_atom": 4, "magnetic_order": "none"}, "notes_on_the_results": {"notes": ["The defect is neutral at every Fermi level, with no level found in the gap. No positive state was found to be stable in the gap. No negative state was found to be stable in the gap.", "Counting from the valence-band top, the study from r²SCAN's energies, in the same gap, has no level in the gap.", "At a charge of 0, it has 2 Be at 2.20 Å and 2 Si at 2.27 Å, where As had 2 Be at 2.25 Å and 2 Si at 2.35 Å."]}, "run_times": {"this_property": ["Our DFT code, r²SCAN single point (8 atoms, 75 k-points): 9 s on 4 vCPUs (AMD EPYC).", "Our DFT code, HSE06 single point with band energies, 2 runs (8 atoms, 5×5×5 k-mesh): 47 s (bands at 1 k-point) and 58 s (bands at 2 k-points) on 16 vCPUs (AMD EPYC).", "Our DFT code, r²SCAN single point with band energies (8 atoms, 128 k-points, bands at 4 k-points): 12 s on 4 vCPUs (AMD EPYC).", "Our DFT code, r²SCAN DFPT Γ-point phonons, permittivity and Born charges with their ground state (8 atoms, 147 k-points, 686-point k-mesh for the density and further k-points of its own for the field's response): 75 s on 16 vCPUs (AMD EPYC).", "pydefect, finite-size charge corrections, 12 runs: 2 s each on 4 vCPUs (Intel Xeon), summing to 24 s.", "Its runs, timed or not, include those on the perfect crystal, and the semilocal search for the defect's structures."]}}